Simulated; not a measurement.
{"formula": "Sc5SbTe5", "space_group": "C2/m", "property": "surface energy and work function", "of": {"face": "(0 0 1)", "terminations": ["Te, with ScTe at 1.30 Å beneath it as cut", "ScTe, with ScTe at 1.29 Å and ScSb at 2.61 Å beneath it as cut"]}, "method": {"name": "r²SCAN+rVV10 on a slab", "program": "dft", "known_error": "In our r²SCAN tests, work functions were 0.2 eV too low on average and up to 0.7 (37 faces of 16 crystals), and five elements' mean surface energies within 21% of measurement; compounds' are untested."}, "notes": ["The surface stress is rough: in our test on one face of a metal, it went from 0.8 to 1.9 N/m with the mesh and the thickness.", "The cut breaks 10.5 Sc–Te (2.87 to 2.94 Å) bonds per nm², for the two new faces together.", "The slab's two sides differ, so its energy and stress are their means, and any pair of numbers is in the order of the terminations.", "The slab is bare and stoichiometric. A learned potential (PET-OMat) chose its cut and starting positions, from which r²SCAN+rVV10 relaxed it, with its middle held. A reconstruction may have been missed, and no other thickness was tried.", "The values leave out spin–orbit coupling."], "structure": {"cell": {"a": 13.011, "b": 5.853, "c": 8.223, "beta": 108.33}, "sites": [["Sc", "2a", 0, 0, 0], ["Sc", "4i", 0.3366, 0, 0.1689], ["Sc", "4i", 0.3376, 0, 0.6685], ["Sb", "2b", 0, 0.5, 0], ["Te", "2d", 0, 0.5, 0.5], ["Te", "4i", 0.1654, 0, 0.3364], ["Te", "4i", 0.1667, 0, 0.8306]], "relaxed_in": "r²SCAN+rVV10", "starting_structure": "a calculated one from the Alexandria database", "slab": {"atoms": 22, "thickness_A": 15.6, "surface_cell": {"a": 5.85, "b": 7.13, "gamma": 114.2}}}, "values": {"mean_surface_energy_J_per_m2": 0.75, "work_function_eV": [4.95, 3.16], "mean_tensile_surface_stress_averaged_over_directions_N_per_m": 0.5, "outer_atoms_move_out_from_slab_middle_A": [{"Te": 0.04}, {"Sc": -0.33, "Te": 0.14}]}, "ground_state": {"method": "r²SCAN+rVV10", "program": "dft", "energy_above_hull_meV_per_atom": 25, "magnetic_order": "none"}, "notes_on_the_results": {"notes": ["Another cut of this face gives 0.71 J/m²."]}, "run_times": {"this_property": ["The learned potential PET-OMat, first guess at the structure, which DFT may not use (11 atoms): 12 s on 4 vCPUs (AMD EPYC).", "The learned potential PET-OMat, screening and relaxations of candidate slabs, 3 runs (at most 112 atoms): from 36 s (1 face) to 2.4 min (15 faces) on 16 vCPUs, summing to 4.1 min.", "r²SCAN+rVV10 relaxation in a fixed cell, 4 runs (cell with vacuum): from 50 s (22 atoms, 49 k-points, 5 steps) to 92 s (44 atoms, 24 k-points, 4 steps) on 16 vCPUs (AMD EPYC), summing to 4.4 min.", "r²SCAN+rVV10 single point, 4 runs (cell with vacuum): from 43 s (22 atoms, 100 k-points) to 89 s (44 atoms, 40 k-points) on 16 vCPUs (AMD EPYC), summing to 3.9 min.", "r²SCAN+rVV10 single point, 3 runs: from 94 s (11 atoms, 805 k-points) to 1.7 min (22 atoms, 360 k-points) on 16 vCPUs (AMD EPYC), summing to 4.8 min.", "r²SCAN+rVV10 single point (11 atoms, 720 k-points): 1.9 min on 4 vCPUs (AMD EPYC 9R45).", "Together these used 4.7 vCPU-hours.", "These runs were for 4 cuts of its faces together."]}}